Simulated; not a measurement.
{"formula": "SnTe", "space_group": "Fm-3m", "property": "the gap in a hybrid made for molecules, with unscreened exchange at long range", "method": {"name": "a long-range corrected hybrid, starting from the crystal as relaxed in r²SCAN", "program": "dft", "settings": {"hybrid": "CAM-B3LYP"}, "run_in": "CAM-B3LYP", "as_run": ["The DFT code calculated the crystal as relaxed in r²SCAN, with no atom moved, in CAM-B3LYP, which has 19% exact exchange at short range and 65% at long range, with parameters fitted to molecules."], "in_general": "CAM-B3LYP (Yanai et al., 2004) and LC-ωPBE (Vydrov and Scuseria, 2006) lack a crystal's screening. Spin–orbit coupling and zero-point motion are left out. Allowing for those, in our tests CAM-B3LYP's gaps were 1 to 3 eV too wide in semiconductors and main-group oxides, and LC-ωPBE's 4 to 5, reaching 5 and 7 with partly filled d shells. CAM-B3LYP was within about 1 eV in alkali halides and alkaline-earth fluorides. The DFT code gives the levels and the moments. Our own scripts find the band edges, taking levels between the k-mesh's points from a like hybrid of shorter range.", "caveats": ["Spin–orbit coupling, which is left out, may narrow this gap. In our tests on 257 tellurides, pooled over methods from PBE and r²SCAN to hybrids and G₀W₀, it took 0.2 eV off the gap in the median, and up to 0.6."]}, "notes": ["The DFT code calculated the crystal as relaxed in r²SCAN, with no atom moved, in CAM-B3LYP, which has 19% exact exchange at short range and 65% at long range, with parameters fitted to molecules."], "structure": {"cell": {"a": 6.37}, "sites": [["Sn", "4a", 0, 0, 0], ["Te", "4b", 0.5, 0.5, 0.5]], "relaxed_in": "r²SCAN", "starting_structure": "a measured one from the Crystallography Open Database"}, "values": {"band_gap_by_CAM-B3LYP_in_eV": 2.29}, "notes_on_the_results": {"notes": ["Band gap (CAM-B3LYP): 2.29 eV, direct, at L. Spin–orbit coupling, which is left out, may narrow this gap. In our tests on 257 tellurides, pooled over methods from PBE and r²SCAN to hybrids and G₀W₀, it took 0.2 eV off the gap in the median, and up to 0.6. r²SCAN's own gap is 0.13 eV, and direct."]}, "run_times": {"this_calculation": ["CAM-B3LYP single point (2 atoms, 6×6×6 k-mesh): 5 s on 16 vCPUs (Intel Xeon).", "The DFT code, double-range-separated hybrid single point with band energies, 2 runs (2 atoms, 6×6×6 k-mesh): 8 s (bands at 2 k-points) and 23 s (bands at 3 k-points) on 16 vCPUs (Intel Xeon).", "Together these used 9.6 vCPU-minutes."]}}